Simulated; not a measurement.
{"formula": "Sr2MoO4", "space_group": "Immm", "property": "a calculation that gave no result", "of": {"calculation": "a random alloy's supercell", "settings": {"element": "Mo", "by": "Fe", "share": 0.25}}, "method": {"name": "a random alloy's supercell, for the crystal as relaxed in r²SCAN+U (U = 2.7 eV on Mo)", "program": "dft"}, "notes": ["The remaining notes are on the crystal's structure and ground state.", "r²SCAN+U can choose the wrong magnetic order, or give one to a crystal that really has none.", "With a U, an order of the d orbitals can distort a crystal far more than it really does."], "caution": "The crystal's structure or ground state is in some doubt; see the notes after the results.", "structure": {"cell": {"a": 3.889, "b": 4.014, "c": 12.822}, "sites": [["Sr", "4i", 0, 0, 0.3517], ["Mo", "2a", 0, 0, 0], ["O", "2b", 0, 0.5, 0.5], ["O", "2d", 0.5, 0, 0.5], ["O", "4i", 0, 0, 0.1632]], "relaxed_in": "r²SCAN+U (U = 2.7 eV on Mo)", "starting_structure": "a calculated one from the Materials Project"}, "ground_state": {"method": "r²SCAN+U", "program": "dft", "energy_above_hull_meV_per_atom": 6, "magnetic_order": "antiferromagnetic", "kind_of_order_is_decided_in_this_method": false}, "notes_on_the_results": {"notes": ["It was stopped before it finished.", "The remaining notes are on the crystal's structure and ground state.", "The crystal's relaxation began in space group I4/mmm with 7 atoms in the primitive cell, and didn't keep that symmetry.", "The magnetic order is undecided, since the states that were compared may fill their orbitals differently.", "Against the structure on which the magnetic orders were first compared, the lowest one's relaxation strains the crystal by up to 1.7%.", "The crystal comes out as a metal with its U, which suits insulators: a U favours moments, and an order of charges or orbitals that would open a gap can be missed."]}, "run_times": {"this_calculation": ["The learned potential PET-OMat, first guess at the structure, which DFT may not use (14 atoms): 8 s on 4 vCPUs (Intel Xeon).", "r²SCAN+U single point, 14 runs (14 atoms): from 13 s (36 k-points, spin-polarised, light settings) to 30 s (60 k-points, spin-polarised) on 4 vCPUs (AMD EPYC), summing to 4.5 min.", "r²SCAN+U single point, 16 runs (spin-polarised): from 8 s (14 atoms, 144 k-points, light settings) to 61 s (28 atoms, 320 k-points) on 16 vCPUs (AMD EPYC), summing to 6.9 min.", "r²SCAN+U search for the lowest filling of the orbitals, 2 runs (14 atoms, 16 k-points, spin-polarised, light settings): 9 to 59 s each on 4 vCPUs (AMD EPYC).", "r²SCAN+U relaxation, 4 runs (spin-polarised): from 87 s (14 atoms, 225 k-points, 7 steps) to 5.8 min (28 atoms, 320 k-points, 6 steps) on 16 vCPUs (AMD EPYC), summing to 14 min.", "r²SCAN+U single point with band energies, 2 runs (7 atoms, 972 k-points, spin-polarised): 18 s (bands at 19 k-points) and 24 s (bands at 363 k-points) on 16 vCPUs (AMD EPYC).", "The learned potential PET-OMat, relaxations of the shaken end members, with the choice of their supercell (112 atoms): 86 s on 4 vCPUs (Intel Xeon).", "icet and the learned potential PET-OMat, search for a special quasirandom structure, and its relaxation to start DFT from (112 atoms): 54 s on 4 vCPUs (Intel Xeon).", "r²SCAN+U relaxation, with its SCF unconverged, 4 runs (112 atoms, 48 k-points, spin-polarised): 1.7 to 5.0 h each on 32 vCPUs (Intel Xeon), summing to 13 h.", "r²SCAN+U relaxation, out of memory, 2 runs (112 atoms, 48 k-points, spin-polarised): 22 to 27 s each on 32 vCPUs (AMD EPYC).", "Together these used 419 vCPU-hours."]}}